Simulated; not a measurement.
{"formula": "ZnCoRhO4", "space_group": "Imma", "property": "relaxed structure and formation energy", "method": {"name": "r²SCAN+U (U = 2.3 eV on Co)", "program": "dft", "known_error": "On oxides and halides with a U in our tests, it missed measured formation enthalpies by 0.03 eV per atom and volumes by 1% on average. Its competing phases and elements may have used any of our builds. Put on one zero, their energies agreed within 0.13 meV per atom in nine of ten, but about one magnetic run in fifty ended in another state."}, "notes": ["A learned potential took the relaxation's first steps, and DFT finished it. No distortion of lower symmetry was looked for, except any that an order of spins or orbitals brings, so the crystal may be unstable against one.", "The hull is built from a list of measured and predicted phases of these elements, in the same method. Most of those were relaxed by a learned potential and then loosely by DFT, which in a few left the potential's cell as it was.", "The energies of the metals with a U, and of O₂, F₂ and Cl₂, each have a shift that is fitted to measured formation enthalpies.", "A label such as O1 counts that element's sites, in the structure's order.", "The formation energy is relative to hcp Zn, Co's fitted energy, fcc Rh and O₂'s fitted energy.", "Our list of phases has no other structure of this formula, so none was compared.", "In a compound of low-spin Fe, Co or Ni without moments, the gap in r²SCAN+U can be too wide as well as too narrow."], "structure": {"cell": {"a": 5.778, "b": 5.942, "c": 8.322}, "sites": [["Zn", "4e", 0, 0.25, 0.6271], ["Co", "4c", 0.25, 0.25, 0.25], ["Rh", "4a", 0, 0, 0], ["O", "8h", 0, 0.0322, 0.2444], ["O", "8i", 0.2358, 0.25, 0.0204]], "relaxed_in": "r²SCAN+U (U = 2.3 eV on Co)", "before_relaxation": {"source": "a calculated one from the Alexandria database", "space_group": "Imma", "cell": {"a": 5.861, "b": 6.028, "c": 8.427}, "sites": [["Zn", "4e", 0, 0.25, 0.6271], ["Co", "4c", 0.25, 0.25, 0.25], ["Rh", "4a", 0, 0, 0], ["O", "8h", 0, 0.0331, 0.244], ["O", "8i", 0.2344, 0.25, 0.0206]]}}, "values": {"formation_energy_eV_per_atom": -1.326, "energy_above_hull_meV_per_atom": 9, "band_gap_eV": 1.1, "gap_is_direct": true, "least_direct_gap_eV": 1.1, "density_g_per_cm3": 6.77, "volume_Å3_per_atom": 10.21, "magnetic_order": "none", "dimensions_of_bonding": 3, "is_polar": false, "nearest_neighbours_Å": {"Co–O": 1.91, "Zn–O": 1.96, "Rh–O": 2.02}, "neighbours": {"Zn": "4 O (2 at 1.96 and 2 at 1.99 Å) [ZnO₄ tetrahedron, angles 102 to 115°]", "Co": "6 O (2 at 1.91 and 4 at 1.94 Å) [CoO₆ octahedron, angles 84 to 96°]", "Rh": "6 O (4 at 2.02 and 2 at 2.04 Å) [RhO₆ octahedron, angles 81 to 99°]", "O1": "2 Co at 1.94 Å, 1 Zn at 1.99 Å and 1 Rh at 2.04 Å", "O2": "1 Co at 1.91 Å, 1 Zn at 1.96 Å and 2 Rh at 2.02 Å"}, "shortest_distances_of_other_pairs_Å": {"Co–Co": 2.89, "Co–Rh": 2.94, "Rh–Rh": 2.97, "Zn–Rh": 3.42, "Zn–Co": 3.46, "Zn–Zn": 3.54}, "lowest_mixture_of_other_formulas": [{"formula": "ZnCo2O4", "space_group": "Fd-3m", "share_of_atoms": 0.5, "formation_energy_eV_per_atom": -1.439, "structure_is_from": "the Materials Project"}, {"formula": "ZnRh2O4", "space_group": "Fd-3m", "share_of_atoms": 0.5, "formation_energy_eV_per_atom": -1.229, "structure_is_from": "the Materials Project"}], "energy_above_that_mixture_meV_per_atom": 9}, "notes_on_the_results": {"notes": ["Through its 4 O, Zn shares corners with 6 Co and 6 Rh. Through its 6 O, Co shares edges with 2 Co and 4 Rh, and corners with 6 Zn. Through its 6 O, Rh shares edges with 4 Co and 2 Rh, and corners with 6 Zn.", "This is the lowest state found from six collinear starts. With the two compared states relaxed and with the full k-points, this state lies 311 meV per Co below parallel spins.", "Occupations of the d shells' natural orbitals, out of 1 for each spin, with U = 2.3 eV on Co: Co, 1.00 × 2, 0.99, 0.33, 0.32 in both spins.", "A run that starts from free atoms' orbitals, with high parallel spins, ends instead in another insulating state with moments of 3.0 μB. That lies 105 meV per atom above the lowest state that a search of the orbitals finds, with both on a starting guess that a learned potential had relaxed and DFT hadn't.", "The band gap is direct, at the zone-boundary point k = (0, 0, 1). Here k is in the reciprocal axes of the conventional cell."]}, "run_times": {"relaxation_and_ground_state": ["The learned potential PET-OMat, first guess at the structure, which DFT may not use (14 atoms): 9 s on 4 vCPUs (AMD EPYC).", "r²SCAN+U single point, 11 runs (14 atoms): from 7 s (48 k-points, light settings) to 33 s (128 k-points, spin-polarised, light settings) on 4 vCPUs (Intel Xeon), summing to 4.6 min.", "r²SCAN+U single point, 6 runs (spin-polarised): from 21 s to 57 s (both of those: 28 atoms, 64 k-points, light settings) on 16 vCPUs (Intel Xeon), summing to 3.6 min.", "r²SCAN+U search for the lowest filling of the orbitals, 2 runs (14 atoms, 16 k-points, spin-polarised, light settings): 5.1 to 8.7 min each on 4 vCPUs (Intel Xeon).", "r²SCAN+U relaxation (14 atoms, 4×4×4 k-mesh, 5 steps): 18 s on 4 vCPUs (Intel Xeon).", "r²SCAN+U relaxation, 3 runs (spin-polarised): from 17 s (14 atoms, 288 k-points, 3 steps) to 35 s (28 atoms, 72 k-points, 9 steps) on 16 vCPUs, summing to 76 s.", "r²SCAN+U single point with band energies (14 atoms, 300 k-points, bands at 92 k-points): 13 s on 16 vCPUs (Intel Xeon).", "r²SCAN+U single point with band energies, 2 runs (14 atoms, 300 k-points): 19 s (bands at 31 k-points) and 20 s (bands at 20 k-points) on 4 vCPUs.", "Together these used 2.7 vCPU-hours."]}}